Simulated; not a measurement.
{"formula": "K2Ag(CO3)2", "space_group": "C2/m", "property": "effective masses", "method": {"name": "r²SCAN without spin–orbit coupling or phonons, as the bare bands' conductivity masses, averaged over each edge's carriers at 300 K", "program": "The DFT code and BoltzTraP2 26.3.1", "known_error": "We have no test on magnets, whose masses depend strongly on the functional."}, "notes": ["A carrier's mass is the harmonic mean over directions.", "The distance to the next band is the least at one k-point, among the states within 0.1 eV of the edge.", "The moments are held in their order, which a real crystal may have lost at 300 K. Another order, even of nearly the same energy, can halve or double a heavy mass.", "Values are capped at 50 mₑ. A heavier mass is only rough, and the interpolation's noise can make it far too light.", "The remaining notes are on the crystal's structure and ground state.", "r²SCAN can choose the wrong magnetic order, or give one to a crystal that really has none."], "caution": "Some of these results are doubtful; see the notes after them.", "structure": {"cell": {"a": 10.773, "b": 5.101, "c": 6.293, "beta": 114.6}, "sites": [["K", "4i", 0.1909, 0, 0.6905], ["Ag", "2a", 0, 0, 0], ["C", "4i", 0.4885, 0, 0.2296], ["O", "4i", 0.3611, 0, 0.1489], ["O", "8j", 0.061, 0.2846, 0.2764]], "relaxed_in": "r²SCAN", "starting_structure": "a calculated one from the Alexandria database"}, "values": {"electron_mass_mₑ": 0.62, "electron_masses_by_direction_mₑ": {"along b": 0.21, "at 17° from the normal to the ab plane": "over 50", "at 17° from a": "over 50"}, "electron_density_of_states_mass_mₑ": 7.0, "effective_density_of_conduction_states_at_300_K_per_cm3": 4.6e+20, "distance_to_the_next_conduction_band_of_its_spin_eV": 3.87, "hole_mass_mₑ": 0.52, "hole_masses_by_direction_mₑ": {"along b": 0.17, "at 22° from the normal to the ab plane": 48, "along [10−1]": "over 50"}, "hole_density_of_states_mass_mₑ": 4.9, "effective_density_of_valence_states_at_300_K_per_cm3": 2.7e+20, "distance_to_the_next_valence_band_of_its_spin_eV": 0.51}, "ground_state": {"method": "r²SCAN", "program": "dft", "energy_above_hull_meV_per_atom": 0, "magnetic_order": "antiferromagnetic"}, "notes_on_the_results": {"notes": ["Electrons: 0.21 mₑ along b, 96 at 17° from the normal to the ab plane and over 470 at 17° from a, with a harmonic mean of 0.62. Their density-of-states mass, with all bands and valleys, is 6.98 mₑ. At the edge's own wavevector, the next band of its spin lies 4.58 eV higher. Among the states within 0.1 eV of the edge, that vertical distance falls to about 3.87 eV.", "Holes: 0.17 mₑ along b, 48.4 at 22° from the normal to the ab plane and 200 along [10−1], with a harmonic mean of 0.52. Their density-of-states mass, with all bands and valleys, is 4.93 mₑ. At the edge's own wavevector, the next band of its spin lies 0.73 eV lower. Among the states within 0.1 eV of the edge, that vertical distance falls to about 0.51 eV.", "The gap of these bands, 0.46 eV, is well under HSE06's, 1.86, so a light band's mass is probably too light.", "The magnetic cell is twice as large as the crystal's primitive cell. That folds the bands, so the next band can be the same one, brought from another wavevector.", "The remaining notes are on the crystal's structure and ground state.", "In r²SCAN, a gap as narrow as this crystal's is often half the real one, or less."]}, "run_times": {"this_property": ["r²SCAN single point with band energies, 6 runs (22 atoms, 288 k-points, spin-polarised): from 44 s (bands at 1 k-point) to 2.6 min (bands at 320 k-points) on 16 vCPUs (Intel Xeon), summing to 9.5 min.", "BoltzTraP2, band interpolation and Boltzmann transport (22 atoms, 4 bands, 609 irreducible k-points): 6 s on 4 vCPUs (AMD EPYC).", "Together these used 2.5 vCPU-hours."]}}